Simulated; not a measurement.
{"formula": "La2CuSn3", "space_group": "Cm", "property": "electric field gradients and quadrupole couplings", "method": {"name": "r²SCAN", "program": "dft", "known_error": "In our tests on 74 crystals, none a known magnet or with a U, 83 quadrupole couplings lay typically 10% from the measured ones, but small ones can be far off, and in four salts with nearly degenerate d orbitals Fe's Mössbauer splittings were mostly 1.6 to 3 times too large."}, "notes": ["The gradients are for atoms at rest. Vzz is the tensor's principal value of largest size. A coupling is the size of eQVzz/h, for the isotope's tabulated quadrupole moment Q (Stone, IAEA, INDC(NDS)-0833, 2021). A site's number counts its element's sites in the structure's order.", "Spin–orbit coupling is left out, which can move the gradients at and beside Sn. In our tests it moved some heavy elements' by next to nothing, and Bi's in Bi₂Se₃ by over half.", "The gradients are those of the magnetic state, whose order, uneven filling of the orbitals or slight distortion can give a site a gradient or an asymmetry that the structure's symmetry forbids. Where it makes a site's atoms differ, the largest is given. An NQR line leaves out the hyperfine field of that order, which would split it."], "caution": "The crystal's structure or ground state is in some doubt; see the notes after the results.", "structure": {"cell": {"a": 11.695, "b": 4.638, "c": 7.703, "beta": 130.55}, "sites": [["La", "2a", 0, 0, 0], ["La", "2a", 0.1129, 0, 0.6335], ["Cu", "2a", 0.3828, 0, 0.2306], ["Sn", "2a", 0.3873, 0, 0.5949], ["Sn", "2a", 0.6721, 0, 0.4051], ["Sn", "2a", 0.7457, 0, 0.0626]], "relaxed_in": "r²SCAN", "starting_structure": "a calculated one from the Alexandria database"}, "values": {"sites": {"La1": {"Vzz_1e21_V_per_m2": 0.35, "asymmetry": 0.73, "isotope": "139La", "quadrupole_coupling_size_MHz": 1.73, "highest_NQR_line_MHz": 0.35}, "La2": {"Vzz_1e21_V_per_m2": 4.85, "asymmetry": 0.11, "isotope": "139La", "quadrupole_coupling_size_MHz": 24.2, "highest_NQR_line_MHz": 5.18}, "Cu": {"Vzz_1e21_V_per_m2": 1.93, "asymmetry": 0.04, "Vzz_axis": "at 71° to its shortest bond (to Sn)", "isotope": "63Cu", "quadrupole_coupling_size_MHz": 10.2, "highest_NQR_line_MHz": 5.13}, "Sn1": {"Vzz_1e21_V_per_m2": -17.2, "asymmetry": 0.7}, "Sn2": {"Vzz_1e21_V_per_m2": 10.5, "asymmetry": 0.49}, "Sn3": {"Vzz_1e21_V_per_m2": -14.2, "asymmetry": 0.73}}}, "ground_state": {"method": "r²SCAN", "program": "dft", "energy_above_hull_meV_per_atom": 94, "magnetic_order": "ferromagnetic", "kind_of_order_is_decided_in_this_method": false}, "notes_on_the_results": {"notes": ["By Löwdin's projections, Cu's d orbitals hold 9.74 electrons, and dxy + dx²−y² − (dxz + dyz)/2 − dz² is −0.01, with z along the axis of Vzz. These counts move charge from anions to cations, so they compare only between sites with like neighbours, and to about 0.03 electron. A positive imbalance makes Vzz more positive, but uneven p orbitals, which aren't counted, often outweigh it.", "At La1, La2, Sn1, Sn2 and Sn3, a coarser mesh of k-points may change the gradient by up to a quarter, or by 0.04 × 10²¹ V/m² where it is small.", "The remaining notes are on the crystal's structure and ground state.", "The magnetic order is undecided, since the lowest states are too close to rank with confidence. DFT often gives a metal weak moments that the real one lacks, so this one's may not be real."]}, "run_times": {"this_property": ["r²SCAN single point with electric field gradients, 2 runs (6 atoms, spin-polarised): 1.8 min (2,673 k-points) and 1.9 min (1,176 k-points) on 16 vCPUs.", "r²SCAN single point (6 atoms, 576 k-points, spin-polarised): 1.8 min on 16 vCPUs (Intel Xeon).", "Together these used 88 vCPU-minutes."]}}